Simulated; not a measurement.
{"formula": "Na2ScF5", "space_group": "Cmcm", "property": "relaxed structure and formation energy", "method": {"name": "r²SCAN", "program": "dft", "known_error": "On oxides and halides in our tests, it missed measured formation enthalpies by 0.07 eV per atom and volumes by 1% on average. Its competing phases and elements may have used any of our builds. Put on one zero, their energies agreed within 0.13 meV per atom in nine of ten, but about one magnetic run in fifty ended in another state."}, "notes": ["A learned potential took the relaxation's first steps, and DFT finished it. No distortion of lower symmetry was looked for, except any that an order of spins or orbitals brings, so the crystal may be unstable against one.", "The hull is built from a list of measured and predicted phases of these elements, in the same method. Most of those were relaxed by a learned potential and then loosely by DFT, which in a few left the potential's cell as it was.", "In our tests the cohesive energies of 22 transition metals missed by 0.4 eV per atom on average, and a compound carries its elements' errors in proportion.", "A label such as F1 counts that element's sites, in the structure's order.", "The formation energy is relative to bcc Na, hcp Sc (ferromagnetic in r²SCAN, unlike the real metal; the moments lower that metal by about 40 meV per Sc atom) and F₂ molecules.", "Our list of phases has no other structure of this formula, so none was compared.", "The gap of a halide in r²SCAN is typically 25 to 35% too narrow, by our tests."], "values": {"formation_energy_eV_per_atom": -3.62, "energy_above_hull_meV_per_atom": 29, "cohesive_energy_eV_per_atom": 4.94, "band_gap_eV": 7.36, "gap_is_direct": true, "least_direct_gap_eV": 7.36, "density_g_per_cm3": 2.48, "volume_Å3_per_atom": 15.56, "magnetic_order": "none", "dimensions_of_bonding": 3, "is_polar": false, "nearest_neighbours_Å": {"Sc–F": 1.97, "Na–F": 2.2}, "neighbours": {"Na": "6 F (5 at 2.20 to 2.43 and 1 at 2.73 Å)", "Sc": "6 F (2 at 1.97, 2 at 2.04 and 2 at 2.06 Å) [ScF₆ octahedron, angles 84 to 101°]", "F1": "2 Sc at 2.06 Å (161° apart) and 2 Na at 2.73 Å", "F2": "1 Sc at 1.97 Å and 2 Na at 2.20 and 2.26 Å", "F3": "1 Sc at 2.04 Å and 3 Na (2 at 2.25 and 1 at 2.43 Å)"}, "shortest_distances_of_other_pairs_Å": {"Na–Sc": 3.39, "Na–Na": 3.41}, "lowest_mixture_of_other_formulas": [{"formula": "Na3ScF6", "space_group": "P2_1/c", "share_of_atoms": 0.625, "formation_energy_eV_per_atom": -3.519, "structure_is_from": "the Materials Project"}, {"formula": "NaScF4", "space_group": "P3_1", "share_of_atoms": 0.375, "formation_energy_eV_per_atom": -3.865}], "energy_above_that_mixture_meV_per_atom": 29}, "structure": {"cell": {"a": 4.063, "b": 11.255, "c": 10.888}, "sites": [["Na", "8f", 0, 0.14, 0.0602], ["Sc", "4c", 0, 0.8297, 0.25], ["F", "4c", 0, 0.2989, 0.25], ["F", "8f", 0, 0.0457, 0.6234], ["F", "8f", 0, 0.2853, 0.6051]], "relaxed_in": "r²SCAN", "before_relaxation": {"source": "a calculated one from the Alexandria database", "space_group": "Cmcm", "cell": {"a": 4.104, "b": 11.438, "c": 11.085}, "sites": [["Na", "8f", 0, 0.1387, 0.0604], ["Sc", "4c", 0, 0.8302, 0.25], ["F", "4c", 0, 0.3021, 0.25], ["F", "8f", 0, 0.0462, 0.6241], ["F", "8f", 0, 0.2855, 0.6073]]}}, "notes_on_the_results": {"notes": ["Through its 6 F, Na shares edges with 3 Na and 3 Sc, and corners with 3 Na (Na–F–Na 98 to 129°) and 1 Sc. Through its 6 F, Sc shares edges with 6 Na, and corners with 2 Na and 2 Sc (Sc–F–Sc 161°).", "The relaxed crystal is itself among the listed phases, one from Alexandria.", "No moments survive from a start with parallel spins.", "The band gap is direct, at Γ. The conduction bands are as low at the zone-boundary point k = (0, 1, 0), to within 0.01 eV. Here k is in the reciprocal axes of the conventional cell."]}, "run_times": {"relaxation_and_ground_state": ["The learned potential PET-MAD, first guess at the structure, which DFT may not use (16 atoms): 12 s on 4 vCPUs (Intel Xeon).", "r²SCAN single point, 2 runs (16 atoms): 16 s (48 k-points, spin-polarised) and 17 s (180 k-points) on 4 vCPUs (Intel Xeon).", "r²SCAN relaxation (16 atoms, 48 k-points, 5 steps): 17 s on 4 vCPUs (Intel Xeon).", "r²SCAN single point with band energies (16 atoms, 48 k-points, bands at 67 k-points): 8 s on 16 vCPUs (Intel Xeon).", "r²SCAN single point with band energies (16 atoms, 48 k-points, bands at 17 k-points): 17 s on 4 vCPUs (Intel Xeon).", "Together these used 7.4 vCPU-minutes."]}}